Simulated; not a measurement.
{"formula": "W3MoTe4Se4", "space_group": "P3m1", "property": "dielectric response", "method": {"name": "r²SCAN perturbation theory for the field, and r²SCAN+rVV10 finite displacements for the vibrations, at 0 K", "program": "dft", "known_error": "In our tests against measurements, in r²SCAN, electronic permittivities over 5, in transition metals' compounds, were typically 16% too high (12 crystals), and static ones under 20 in those compounds were 13% off (10, mostly measured at room temperature)."}, "notes": ["In our tests on crystals that have gaps under 1.5 eV and no Pb or Bi, the electronic permittivity was up to 40% off.", "The indices and the reflectance, at normal incidence, hold well below the gap and above the vibrations, and the polarisability is by Clausius and Mossotti's relation. A single permittivity is a mean over directions, and the single index and the reflectance follow from the mean electronic permittivity. The principal indices are listed lowest first, and the birefringence is their spread.", "Tensors have x along a and y in the plane of a and b, and a Born tensor is that of the atom at its site's listed position, with a row for each direction of the field. An element's sites are numbered in the structure's order.", "The listed frequencies are harmonic, at Γ and transverse, with each degenerate set given once. Stability away from Γ wasn't calculated.", "The static permittivity is for a cell that keeps its shape, so it leaves out any part from a piezoelectric strain.", "The values leave out spin–orbit coupling.", "The remaining notes are on the crystal's structure and ground state.", "Without spin–orbit coupling, a narrow gap in r²SCAN+rVV10 of a compound of Sb, Te, Hg or Tl can be too wide as well as too narrow.", "With spin–orbit coupling a gap in r²SCAN+rVV10 is usually too narrow, so it needn't be nearer the real one than the gap without."], "caution": "Some of these results are doubtful; see the notes after them.", "structure": {"cell": {"a": 3.412, "c": 27.417}, "sites": [["W", "1a", 0, 0, 0], ["W", "1a", 0, 0, 0.4862], ["W", "1b", "1/3", "2/3", 0.2363], ["Mo", "1b", "1/3", "2/3", 0.75], ["Te", "1a", 0, 0, 0.6828], ["Te", "1a", 0, 0, 0.8173], ["Te", "1b", "1/3", "2/3", 0.4187], ["Te", "1b", "1/3", "2/3", 0.5537], ["Se", "1a", 0, 0, 0.1769], ["Se", "1a", 0, 0, 0.2956], ["Se", "1b", "1/3", "2/3", 0.0593], ["Se", "1b", "1/3", "2/3", 0.9406]], "relaxed_in": "r²SCAN+rVV10", "starting_structure": "a calculated one from the Alexandria database"}, "values": {"static_permittivity": 14.3, "electronic_permittivity": 13.7, "ionic_permittivity": 0.57, "refractive_index": 3.71, "principal_refractive_indices": [2.709, 4.115, 4.115], "birefringence": 1.406, "reflectance_below_the_gap": 0.331, "electronic_polarisability_Å3_per_formula_unit": 53.4, "static_permittivity_tensor": [[17.7, 0, 0], [0, 17.7, 0], [0, 0, 7.42]], "electronic_permittivity_tensor": [[16.9, 0, 0], [0, 16.9, 0], [0, 0, 7.34]], "born_charges_e": [{"site": "W1", "mean": -0.92, "tensor": [[-0.98, 0, 0], [0, -0.98, 0], [0, 0, -0.8]]}, {"site": "W2", "mean": -2.06, "tensor": [[-2.64, 0, 0], [0, -2.64, 0], [0, 0, -0.88]]}, {"site": "W3", "mean": -0.92, "tensor": [[-0.98, 0, 0], [0, -0.98, 0], [0, 0, -0.8]]}, {"site": "Mo", "mean": -2.46, "tensor": [[-3.22, 0, 0], [0, -3.22, 0], [0, 0, -0.94]]}, {"site": "Te1", "mean": 1.24, "tensor": [[1.61, 0, 0], [0, 1.61, 0], [0, 0, 0.49]]}, {"site": "Te2", "mean": 1.23, "tensor": [[1.61, 0, 0], [0, 1.61, 0], [0, 0, 0.46]]}, {"site": "Te3", "mean": 1.02, "tensor": [[1.32, 0, 0], [0, 1.32, 0], [0, 0, 0.42]]}, {"site": "Te4", "mean": 1.02, "tensor": [[1.32, 0, 0], [0, 1.32, 0], [0, 0, 0.42]]}, {"site": "Se1", "mean": 0.46, "tensor": [[0.49, 0, 0], [0, 0.49, 0], [0, 0, 0.39]]}, {"site": "Se2", "mean": 0.47, "tensor": [[0.49, 0, 0], [0, 0.49, 0], [0, 0, 0.43]]}, {"site": "Se3", "mean": 0.46, "tensor": [[0.49, 0, 0], [0, 0.49, 0], [0, 0, 0.39]]}, {"site": "Se4", "mean": 0.47, "tensor": [[0.49, 0, 0], [0, 0.49, 0], [0, 0, 0.42]]}], "infrared_active_frequencies_cm-1": [15, 16, 22, 24, 26, 36, 121, 125, 169, 170, 177, 183, 202, 237, 237, 242, 249, 251, 251, 296, 297, 298], "permittivity_that_each_adds": [0.0, 0.0, 0.0, 0.0, 0.0, 0.0, 0.0, 0.0, 0.0, 0.0, 0.0, 0.0, 0.19, 0.0, 0.04, 0.3, 0.0, 0.0, 0.0, 0.02, 0.0, 0.0], "other_optical_frequencies_cm-1": [], "highest_polar_longitudinal_frequency_cm-1": 298}, "ground_state": {"method": "r²SCAN+rVV10", "program": "dft", "energy_above_hull_meV_per_atom": 42, "magnetic_order": "none"}, "notes_on_the_results": {"notes": ["The least direct gap is only 0.63 eV in r²SCAN+rVV10, whose gaps are usually too narrow, so the electronic permittivity and the figures that grow with it may be too large. In our tests r²SCAN's ε∞ was 7% above measurement in GaAs, but 29% in Cu₂O, whose band edge has d states.", "Of the 0.57 that the ions add to the mean permittivity, 0.30 comes from the vibration at 242 cm⁻¹ (kinetic energy 73% Mo and 27% Te) and 0.19 from that at 202 cm⁻¹ (58% W and 42% Te). The polar vibrations' mean frequency, weighted by what each adds and taken over inverse squares, is 227 cm⁻¹. That leaves out those under 202 cm⁻¹, which together add under 0.01.", "The lowest optical vibration's kinetic energy is 48% W, 27% Te and 24% Se, and the highest one's 54% Se and 45% W.", "The lowest frequency is too near zero to tell whether the crystal would distort, since for such a vibration a real one under 20 cm⁻¹ can't be told from an imaginary one."]}, "run_times": {"this_property": ["r²SCAN+rVV10 finite-difference Γ-point phonons with their ground state (12 atoms, 144 k-points): 2.2 min on 16 vCPUs (AMD EPYC).", "r²SCAN DFPT permittivity and Born charges with their ground state (12 atoms, 144 k-points, further k-points of its own for the field's response): 39 s on 16 vCPUs (AMD EPYC).", "Together these used 45 vCPU-minutes."]}}